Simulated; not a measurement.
{"formula": "La2Pd8P", "space_group": "Amm2", "property": "Bader charges", "method": {"name": "r²SCAN, with Bader's analysis of the density", "program": "our DFT code", "known_error": "In our tests on over 100 crystals, our DFT code's and VASP's mean charges of an element differed by 0.01 e in the median, and by about 0.3 e at most, in perchlorates, where our DFT code's match a calculation with all the electrons."}, "notes": ["Sites are numbered by element in the order of the structure's list, and are given only where an element's atoms differ by 0.05 e or more.", "A Bader charge is not an oxidation state: in a salt it's usually smaller, and in an alloy it also counts how the atoms share the space.", "Our own script averages the atoms' charges, and gives any maximum of the density on a bond between two like atoms of a non-metal or metalloid to those atoms.", "Electrons between the atoms, as in an electride, count as an atom's unless the density has a maximum there."], "values": {"mean_charges_e": {"La": 1.68, "Pd": -0.4, "P": -0.18}, "charges_of_unlike_sites_e": {"Pd1": -0.28, "Pd2": -0.55, "Pd3": -0.43, "Pd4": -0.35, "Pd5": -0.4}, "mean_basin_volumes_Å3": {"La": 20.9, "Pd": 18.3, "P": 15.3}}, "structure": {"cell": {"a": 4.346, "b": 17.496, "c": 5.351}, "sites": [["La", "4d", 0, 0.1262, 0], ["Pd", "2a", 0, 0, 0.4762], ["Pd", "2b", 0.5, 0, 0.8486], ["Pd", "4d", 0, 0.2013, 0.4998], ["Pd", "4e", 0.5, 0.1113, 0.4887], ["Pd", "4e", 0.5, 0.2451, 0.7623], ["P", "2b", 0.5, 0, 0.272]], "relaxed_in": "r²SCAN", "starting_structure": "a calculated one, made by putting other elements into a structure from the Materials Project or the Crystallography Open Database and relaxing it with the learned potential PET-OMat"}, "ground_state": {"method": "r²SCAN", "program": "our DFT code", "energy_above_hull_meV_per_atom": 0, "magnetic_order": "none"}, "run_times": {"this_property": ["Our DFT code, r²SCAN single point with Bader charges (11 atoms, 432 k-points): 68 s on 4 vCPUs (AMD EPYC)."]}}